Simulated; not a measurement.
{"formula": "As2Se3", "space_group": "C2/m", "property": "a dopant's or impurity's charge states, levels and formation energy", "of": {"defect": "Cr on As's site", "site": ["As", "4i", 0.2954, 0, 0.8623]}, "series": ["Guests on As's site in As2Se3 (C2/m)", "Cr on As's site in different crystals"], "results": {"r²SCAN+rVV10": {"method": {"name": "r²SCAN+rVV10 supercell at one k-point, searched from several starting structures in PBEsol, corrected for its size, and set against HSE06's band edges, with the energies of the states that are stable or nearly so from a larger supercell of 100 atoms at four k-points", "program": "VASP 6.6.1 for the supercells and the alignment of the band edges, and our DFT code for the host's permittivities, gap in HSE06 and competing phases, with our own scripts for the search, the relaxations and the size correction", "known_error": "As it's run here, against 45 measured levels of 3d metals on a site (19 in Si or Ge), this method was 0.21 eV off on average, or 17% of the gap (101% at worst), and mostly too high, where guessing mid-gap is 24% off. Any that it didn't find in the gap (8) count as at its edge. That missed our pass mark, since it often mistook the change from one guest to another. As it's run here, 30 levels of 3d metals were 0.19 eV from measured ones on average, or 22% of their mean depth, and mostly too high. Any that it didn't find in the gap (1) count as at its edge. For impurities of all sorts it missed our pass mark in Ge, since it lacked over a fifth of the levels and it often mistook the change from one guest to another: 29 levels were 24% of the gap off on average, and mostly too high. The tests of the method as it's run here weren't blind: the calculation, and our rules for which values count, were refined after results on those cases had been seen, though nothing was fitted to them. With earlier builds and no larger supercell, a blind test passed our mark on 28 levels of Ti to Cu, nearly all in tetrahedral semiconductors, whose depths were 0.18 eV from measured ones on average (21% of the mean depth), though both in gaps of over 3.5 eV were 0.8 eV too high. Formation energies were checked only for 8 interstitial 3d metals in Si, and were 0.43 eV (16%) from measured ones on average, and mostly too low.", "formation_energies": "They are VASP's, all lowered by 0.02 eV, which is our DFT code's difference from it on single points at a charge of 0, each with its own elements. That is because VASP's PAW files here are lighter."}, "values": {"host_band_gap_in_HSE06_eV": 1.06, "stable_charges": [0], "further_charges_may_be_stable": true, "transition_levels": [], "formation_energy_with_fermi_level_at_valence_band_top_eV": {"+3": 0.89, "0": -0.1}, "formation_energy_with_fermi_level_in_mid_gap_eV": -0.1, "growth_for_these_energies": {"favours_the_defect": "most", "chemical_potentials_from_elements_at_0_K_eV": {"Cr": -1.87, "As": 0.0}, "in_equilibrium_with": ["solid CrAsSe₃ (structure by analogy)"]}, "unpaired_electrons": {"0": 3}}, "bader_charges": {"method": "Bader's partition of r²SCAN+rVV10's density in our DFT code, on VASP's structures and spins, in units of e. They are usually much smaller than formal charges.", "by_the_cell's_charge": {"0": {"guest": 1.25, "atom_that_it_replaces": 0.66, "nearest_neighbours": [{"element": "Se", "count": 6, "mean_charge": -0.5, "in_the_perfect_crystal": -0.4}]}}}, "second_code": {"method": "Our DFT code repeated the stable states in r²SCAN+rVV10 as single points on VASP's structures and spins, with its own PAW files and its own energies of the elements. It then searched each for a lower electronic state, with the spin free and the atoms held. The structures, the band edges, any change in a larger supercell and any hydrogen-like estimate are taken from the first calculation, so those aren't checked.", "formation_energy_from_the_elements_in_mid_gap": {"VASP_eV": -1.96, "dft_eV": -1.98, "difference_as_percent": -0.9}, "search_by_charge": {"0": "It found no state more than 0.05 eV lower."}}}, "HSE06": {"method": {"name": "HSE06 supercell at one k-point, with the atoms relaxed from where r²SCAN+rVV10 left them after a search in PBEsol, and also from where the other hybrid did, and corrected for its size, with r²SCAN+rVV10's changes of energy in a larger supercell of 100 atoms at four k-points", "program": "Our DFT code, after the semilocal runs in VASP 6.6.1, with our own scripts for the search, the relaxations and the size correction", "known_error": "As it's run here, against 45 measured levels of 3d metals on a site (19 in Si or Ge), this method was 0.18 eV off on average, or 16% of the gap (101% at worst), where guessing mid-gap is 24% off. Any that it didn't find in the gap (7) count as at its edge. That missed our pass mark, since it often mistook the change from one guest to another. As it's run here, 30 levels of 3d metals were 0.18 eV from measured ones on average, or 21% of their mean depth. Any that it didn't find in the gap (5) count as at its edge. For impurities of all sorts it missed our pass mark in Ge, since it lacked over a fifth of the levels and it often mistook the change from one guest to another: 30 levels were 24% of the gap off on average, and mostly too high. The tests of the method as it's run here weren't blind: the calculation, and our rules for which values count, were refined after results on those cases had been seen, though nothing was fitted to them."}, "values": {"host_band_gap_eV": 1.02, "stable_charges": [0], "transition_levels": []}}, "DD-RSH-CAM": {"method": {"name": "DD-RSH-CAM supercell at one k-point, with the atoms relaxed from where r²SCAN+rVV10 left them after a search in PBEsol, and corrected for its size, with r²SCAN+rVV10's changes of energy in a larger supercell of 100 atoms at four k-points", "program": "Our DFT code, after the semilocal runs in VASP 6.6.1, with our own scripts for the search, the relaxations and the size correction", "known_error": "As it's run here, against 42 measured levels of 3d metals on a site (19 in Si or Ge), this method was 0.23 eV off on average, or 19% of the gap (89% at worst), where guessing mid-gap is 24% off. Any that it didn't find in the gap (7) count as at its edge. That missed our pass mark, since it often mistook the change from one guest to another. It gave no value for 3 more. As it's run here, 27 levels of 3d metals were 0.44 eV from measured ones on average, or 51% of their mean depth. We count that as a miss. Any that it didn't find in the gap (7) count as at its edge. It gave no value for 3 more, which may be the harder ones. For impurities of all sorts it missed our pass mark in Ge, since it lacked over a fifth of the levels and it often mistook the change from one guest to another: 30 levels were 23% of the gap off on average, and mostly too high. The tests of the method as it's run here weren't blind: the calculation, and our rules for which values count, were refined after results on those cases had been seen, though nothing was fitted to them."}, "values": {"host_band_gap_eV": 0.94, "stable_charges": [0, -1], "transition_levels": [{"charges": "0/-1", "above_valence_band_eV": 0.89, "below_conduction_band_eV": 0.05}]}}}, "formation_energy_from_the_elements_in_mid_gap": {"about": "The guest comes from its element at 0 K, and any atom that it replaces returns to its own, so no compound limits their chemical potentials. The Fermi level is in the middle of HSE06's gap, and each method has its own lowest charge there. The elements have r²SCAN's structures and magnetic orders in each method, but for weak moments and moves worth under 0.05 eV, and any change that r²SCAN found in a larger supercell is added in each. Unless it's noted otherwise, the r²SCAN and rev-vdW-DF2 values are VASP's, shifted by our DFT code's difference from it on single points in r²SCAN. The HSE06 value comes from the same code and supercells as its levels, with no dispersion forces. The rev-vdW-DF2 value comes from single points in VASP on r²SCAN's structures and spins, at each charge within 0.5 eV of the lowest in r²SCAN. HSE06's and rev-vdW-DF2's formation energies haven't been checked against measurements. HSE06's value rests on elemental Cr, and a hybrid is poorly suited to a magnetic metal.", "r²SCAN+rVV10": {"program": "VASP, shifted towards our DFT code", "charge": 0, "energy_eV": -1.98}, "HSE06": {"program": "our DFT code", "charge": 0, "energy_eV": -2.27, "by_charge_with_fermi_level_at_valence_band_top_eV": {"0": -2.27}}, "rev-vdW-DF2": {"program": "VASP, shifted towards our DFT code", "charge": 0, "energy_eV": -1.12}, "agreement": {"on_the_sign": "they agree", "spread_eV": 1.15, "spread_as_percent_of_the_mean_size": 64}}, "explaining_quantities": {"about": "These are for the first supercell, and the charges that came out stable, except those whose energy is only an estimate. Each functional relaxes from the last one's structure, and stops once it's predicted to gain under 8 meV more (16 in r²SCAN, after its first step), so distances may be a few hundredths of an Å off its own minimum, or still the last one's. One k-point can split bonds that should be equal, by as much as 6% for a soft centre in a narrow gap, and so a splitting of that size doesn't show a real distortion. A guest's move off its site may be false too. Orbitals are Kohn–Sham ones at the supercell's one k-point, which misses the band edges, and count from that functional's own valence-band top with no correction for the cell's charge, so they aren't transition levels. The nearest atoms needn't all be bonded.", "host_band_edges_on_r²SCAN+rVV10's_structure_with_the_mean_potentials_aligned": {"r²SCAN+rVV10": {"valence_band_top_eV": 0.0}, "HSE06": {"valence_band_top_eV": -0.15, "conduction_band_bottom_eV": 0.91}}, "host_static_permittivity_in_r²SCAN_principal_values": [13.2, 77.5, 100.7], "r²SCAN+rVV10": {"moments_and_shares": "within VASP's atomic spheres", "nearest_atoms_of_the_replaced_atom_Å": {"Se": [2.53, 2.61, 2.61, 2.76, 2.76, 2.83]}, "by_charge": {"0": {"nearest_atoms_Å": {"Se": [2.53, 2.55, 2.56, 2.56, 2.59, 2.59]}, "guest_off_its_site_Å": 0.13, "largest_move_of_a_host_atom_Å": 0.16, "the_cell's_moment_μB": 3, "moment_on_the_guest_μB": 2.78, "highest_filled_orbital": {"eV": -0.09, "percent_on_the_guest": 3}, "lowest_empty_orbital": {"eV": 0.98, "percent_on_the_guest": 1}}}}, "HSE06": {"moments_and_shares": "Hirshfeld's and Voronoi's, in our DFT code", "nearest_atoms_of_the_replaced_atom_Å": {"Se": [2.51, 2.6, 2.6, 2.76, 2.76, 2.83]}, "by_charge": {"0": {"nearest_atoms_Å": {"Se": [2.52, 2.54, 2.57, 2.57, 2.57, 2.57]}, "guest_off_its_site_Å": 0.16, "largest_move_of_a_host_atom_Å": 0.19, "the_cell's_moment_μB": 3, "moment_on_the_guest_μB": 3.04, "highest_filled_orbital": {"eV": -0.13, "percent_on_the_guest": 1}, "lowest_empty_orbital": {"eV": 1.35, "percent_on_the_guest": 0}}}}, "DD-RSH-CAM": {"moments_and_shares": "Hirshfeld's and Voronoi's, in our DFT code", "nearest_atoms_of_the_replaced_atom_Å": {"Se": [2.52, 2.6, 2.6, 2.76, 2.76, 2.82]}, "by_charge": {"0": {"nearest_atoms_Å": {"Se": [2.54, 2.56, 2.59, 2.59, 2.59, 2.59]}, "guest_off_its_site_Å": 0.15, "largest_move_of_a_host_atom_Å": 0.17, "the_cell's_moment_μB": 3, "moment_on_the_guest_μB": 3.15, "highest_filled_orbital": {"eV": -0.14, "percent_on_the_guest": 1}, "lowest_empty_orbital": {"eV": 1.26, "percent_on_the_guest": 0}}, "-1": {"nearest_atoms_Å": {"Se": [2.57, 2.57, 2.7, 2.71, 2.74, 2.76]}, "guest_off_its_site_Å": 0.14, "largest_move_of_a_host_atom_Å": 0.18, "the_cell's_moment_μB": 4, "moment_on_the_guest_μB": 3.73, "highest_filled_orbital": {"eV": 0.16, "percent_on_the_guest": 25}, "lowest_empty_orbital": {"eV": 1.32, "percent_on_the_guest": 0}}}}}, "structure": {"host": {"relaxed_in": "r²SCAN+rVV10", "relaxed_by": "our DFT code", "cell": {"a": 13.681, "b": 3.733, "c": 9.505, "beta": 94.74}, "sites": [["As", "4i", 0.1153, 0, 0.4327], ["As", "4i", 0.2954, 0, 0.8623], ["Se", "4i", 0.131, 0, 0.966], ["Se", "4i", 0.2728, 0, 0.3345], ["Se", "4i", 0.4666, 0, 0.7111]], "starting_structure": "a measured one from the Crystallography Open Database"}, "defect_in_r²SCAN+rVV10": {"supercell_vectors_Å": [[-0.808, 0.0, 9.471], [6.841, -9.333, 0.016], [6.841, 9.333, 0.016]], "the_16_nearest_atoms_from_the_guest_by_charge_Å": {"0": [["Se", -2.29, 0.0, 1.09], ["Se", 2.2, 0.0, -1.28], ["Se", 0.8, -1.8, 1.63], ["Se", 0.8, 1.8, 1.62], ["Se", -0.82, -1.79, -1.68], ["Se", -0.82, 1.79, -1.68], ["As", -1.5, -1.83, 2.66], ["As", -1.49, 1.84, 2.66], ["As", 1.35, -1.89, -2.73], ["As", 1.35, 1.89, -2.73], ["As", -0.06, -3.73, 0.11], ["As", -0.05, 3.74, 0.11], ["Se", -2.39, -3.7, 1.08], ["Se", -2.38, 3.71, 1.08], ["Se", 2.35, -3.73, -1.36], ["As", -2.25, 0.0, -4.03]]}}}, "notes": {"on all the methods": ["Charges from +3 to −1 were calculated, in a supercell of 50 atoms whose images lie 9.5 Å apart. There, at one mean-value k-point, away from Γ, VASP relaxed 73 defect structures with PBEsol, and then, with r²SCAN+rVV10, the best at each charge that the defect held. A relaxation stops, often at its first step in the second functional, once it is predicted to gain under 4 meV more in the first or 8 meV in the second (16 after its first step), and that gain is counted. One that runs out of steps may have up to 50 meV left. The size correction (after Kumagai and Oba) uses a static permittivity of 13 to 101 by axis. Of the structures in PBEsol, 4 began from random distortions on the reported site, at a charge of 0. Where PBEsol left other forms near the best there, the lowest few were relaxed in r²SCAN+rVV10 too. That stage found no clearly lower state that is counted. Each of two sites of As had its own search through the charges. The numbers here are for the site As2, on which the defect costs least in r²SCAN+rVV10, to within 0.05 eV, at a charge of 0.", "The levels on the other site are only for information, and are from r²SCAN+rVV10's energies in the first supercell, counted from HSE06's valence-band top. On As1 it costs 0.98 eV more in mid-gap, and has (0/−1) at 0.74 eV.", "Only the nearest neighbours are listed, so longer bonds may be left out.", "An element's sites are numbered in the order in which the structure lists them.", "Every value leaves out spin–orbit coupling, which in r²SCAN+rVV10 hardly changes the host's gap.", "The host was relaxed with its symmetry kept. On a coarser k-mesh that both codes took, VASP's gap with the supercell's PAW files differs from our DFT code's in HSE06 by −0.013 eV (−1.2%), and in DD-RSH-CAM by +0.009 eV (+0.9%).", "DD-RSH-CAM's share of exact exchange comes from the electronic permittivity in r²SCAN, and wasn't made self-consistent. Fitted to the screening in the random-phase approximation on r²SCAN's bands, its inverse range is 1.22 Å⁻¹.", "The search can still miss a lower structure. In 91 settled defects of a random sample, twelve further random starting structures at each charge that they held lowered the least energy at some Fermi level by over 0.1 eV in 11, in r²SCAN's first supercell. The median of those falls was 0.4 eV (17% of the gap), and the largest 1.9 eV. Counting unstable charges too, 27 of 424 states fell by over 0.1 eV. This record's values include no such further random structures.", "To scale any error here, 0.1 eV is 9.4% of this crystal's gap in HSE06. The tests and other runs of ours that the methods' notes cite mostly used earlier builds of the programs."], "on r²SCAN+rVV10": ["Aligned by the mean electrostatic potential, HSE06's valence-band top lies 0.15 eV below r²SCAN+rVV10's, and its conduction-band bottom 0.17 eV above r²SCAN+rVV10's, whose gap is 0.74 eV with the supercell's settings. Unless it is said below, a deep level stays put while those edges move, so its depth changes by that edge's shift.", "With r²SCAN+rVV10, VASP also relaxed the states that are stable or nearly so in a larger supercell, of 100 atoms whose images lie 13.7 Å apart, and corrected them likewise. That changed their energies by +0.14 eV at 0. In that cell they and the perfect crystal were last relaxed with four k-points in place of one, which by itself changed their energies by up to 0.01 eV. The results include those changes, while the structures are the first cell's. Any other charge takes the change of the nearest one that was repeated. Counting from the valence-band top, the first cell alone gave no level in the gap. A still larger cell might move the formation energy by up to as much again, either way.", "The defect is neutral at every Fermi level, with no level in the gap. No positive state was found to be stable in the gap (though the crossing (+3/0) lies only 0.33 eV inside the valence band).", "At a charge of 0, with three unpaired electrons and 87% of the atoms' spin on one Cr, it has 6 Se at 2.53 to 2.59 Å, where As had 6 Se at 2.53 to 2.85 Å.", "Where Cr has a partly filled d or f shell, its levels are less sure, since r²SCAN misplaces such a shell. At a charge of +3 a state with two unpaired electrons lay lowest in PBEsol, but had some of its charge in a band. So the one that was kept, with no unpaired electrons, may be an excited state, and that charge more stable than it seems.", "No formation energy is given at a charge of −1, where the spin that lay lowest in PBEsol had some of its charge in a band, so that the one that was kept may be an excited state.", "The chemical potentials rest on energies at 0 K in r²SCAN+rVV10, by our DFT code, of the elements, the host and any competing phases, each relaxed within its symmetry and searched for lower magnetic states in small cells. Those phases were picked from lists of known and predicted crystals by earlier calculations and learned potentials' estimates, so one may have been missed. Unmeasured cells that seem to be only the host with a little of the guest weren't counted.", "The formation energy depends only on the difference between the two chemical potentials, and other pairs may give the same.", "The potentials depend on a compound of which our lists have no measured structure. If it isn't really so stable, the defect would usually cost less."], "on HSE06": ["Our DFT code then relaxed the perfect cell and six of the defect's structures in HSE06, on the same lattice but without dispersion forces. The perfect cell's atoms moved by up to 0.03 Å, which gained 0.09 eV, and the defect's structures were given the same moves beforehand. The valence-band top and the gap of 1.02 eV are HSE06's by our DFT code for the crystal's own cell, whose atoms were relaxed likewise, but on a k-mesh and with its symmetry kept. That narrowed the gap by 0.04 eV.", "At each structure's end our DFT code searched for a lower electronic state, with the net spin free. The atoms were held in that search, so it can miss a state that is lower only once they have moved. At a charge of +3 it found a state 1.28 eV lower, with a net moment of 2.0 μB, which isn't counted, since a carrier is in a band or a wide orbital there, which gains too much by exchange with itself in so small a cell.", "At a charge of −1 the defect was also relaxed from the structure and spin that it has in DD-RSH-CAM, which gave the state that counts, whose gain on relaxing is from there.", "With r²SCAN+rVV10, VASP also relaxed the states that are stable or nearly so in a larger supercell, of 100 atoms whose images lie 13.7 Å apart, and corrected them likewise. That changed their energies by +0.14 eV at 0. In that cell they and the perfect crystal were last relaxed with four k-points in place of one, which by itself changed their energies by up to 0.01 eV. HSE06 wasn't run in that cell, and its energies at those charges are given the same changes. Any other charge takes the change of the nearest one that was repeated.", "The defect is neutral at every Fermi level, with no level found in the gap. No positive state was found to be stable in the gap. No negative state was found to be stable in the gap (though the crossing (0/−1) lies only 0.21 eV inside the conduction band).", "Counting from the valence-band top, the study from r²SCAN+rVV10's energies, in HSE06's gap of 1.06 eV on r²SCAN's structure, has no level in the gap.", "At a charge of 0, with three unpaired electrons and 89% of the atoms' spin on one Cr, it has 6 Se at 2.52 to 2.57 Å, where As had 6 Se at 2.51 to 2.85 Å.", "The defect's own relaxation in HSE06 gained 0.05 eV at +3, 0.02 eV at 0 and 0.02 eV at −1.", "Where Cr has a partly filled d or f shell, its levels are less sure, since its starting structures and spins come from semilocal functionals, and a hybrid too can misplace such a shell."], "on DD-RSH-CAM": ["Our DFT code then relaxed the perfect cell and five of the defect's structures in DD-RSH-CAM, on the same lattice but without dispersion forces. The perfect cell's atoms moved by up to 0.02 Å, which gained 0.05 eV, and the defect's structures were given the same moves beforehand. The valence-band top and the gap of 0.94 eV are DD-RSH-CAM's by our DFT code for the crystal's own cell, whose atoms were relaxed likewise, but on a k-mesh and with its symmetry kept. That narrowed the gap by 0.02 eV. DD-RSH-CAM's share of exact exchange falls from 100% at short range to 6% at long range, which is the inverse of the crystal's electronic permittivity, and is half way between at 0.4 Å.", "At each structure's end our DFT code searched for a lower electronic state, with the net spin free. The atoms were held in that search, so it can miss a state that is lower only once they have moved. At a charge of −1 the state that counts is that search's, with four unpaired electrons, and lies 2.73 eV below the state with no net spin from which the search began, which is part of its gain on relaxing.", "With r²SCAN+rVV10, VASP also relaxed the states that are stable or nearly so in a larger supercell, of 100 atoms whose images lie 13.7 Å apart, and corrected them likewise. That changed their energies by +0.14 eV at 0. In that cell they and the perfect crystal were last relaxed with four k-points in place of one, which by itself changed their energies by up to 0.01 eV. DD-RSH-CAM wasn't run in that cell, and its energies at those charges are given the same changes. Any other charge takes the change of the nearest one that was repeated.", "As the Fermi level rises through the gap, the defect's charge goes from 0 to −1. (0/−1) lies 0.89 eV above the valence-band top and 0.05 eV below the conduction-band bottom. No positive state was found to be stable in the gap.", "Counting from the valence-band top, the study from r²SCAN+rVV10's energies, in HSE06's gap of 1.1 eV, has no level in the gap.", "At a charge of 0, with three unpaired electrons and 89% of the atoms' spin on one Cr, it has 6 Se at 2.54 to 2.59 Å, where As had 6 Se at 2.52 to 2.84 Å. At a charge of −1, with four unpaired electrons and 93% of the atoms' spin on one Cr, it has 6 Se at 2.57 to 2.76 Å, where As had 6 Se at 2.52 to 2.84 Å.", "In DD-RSH-CAM some of the charge is in a band at a charge of +3, so that state is left out.", "The defect's own relaxation in DD-RSH-CAM gained 0.03 eV at 0 and 3.33 eV at −1.", "Where Cr has a partly filled d or f shell, its levels are less sure, since its starting structures and spins come from semilocal functionals, and a hybrid too can misplace such a shell.", "The level (0/−1) lies so near the conduction-band bottom that the charge −1 may not be stable."]}, "run_times": ["HSE06 single point, with a search for lower states, in our DFT code (50 atoms): 370 s on 8 vCPUs (Intel Xeon).", "HSE06 relaxation, with a search for lower states, in our DFT code, 7 runs (50 atoms): 596 to 4,208 s each on 8 vCPUs (AMD EPYC, Intel Xeon).", "HSE06 band edges of the host in our DFT code, 2 runs (10 atoms): 39 to 59 s each on 16 vCPUs (AMD EPYC).", "HSE06 relaxation of the host's own cell in our DFT code (10 atoms): 69 s on 8 vCPUs (AMD EPYC).", "DD-RSH-CAM single point, with a search for lower states, in our DFT code (50 atoms): 343 s on 8 vCPUs (AMD EPYC).", "DD-RSH-CAM relaxation, with a search for lower states, in our DFT code, 7 runs (50 atoms): 354 to 5,901 s each on 8 vCPUs (Intel Xeon).", "DD-RSH-CAM band edges of the host in our DFT code, 2 runs (10 atoms): 50 to 63 s each on 16 vCPUs (AMD EPYC).", "DD-RSH-CAM relaxation of the host's own cell in our DFT code (10 atoms): 66 s on 8 vCPUs (AMD EPYC).", "HSE06 single point of a reference in our DFT code, 2 runs (2 atoms): 29 to 54 s each on 8 vCPUs (AMD EPYC).", "r²SCAN+rVV10 single point, with a search for lower states, in our DFT code, 2 runs (50 atoms): 42 to 239 s each on 8 vCPUs (AMD EPYC, Intel Xeon).", "r²SCAN+rVV10 single point of a reference in our DFT code, 2 runs (2 atoms): 6 to 14 s each on 8 vCPUs (AMD EPYC, Intel Xeon)."]}